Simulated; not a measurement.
{"material": "amorphous Ta₁O₁.₈₂N₀.₄₅ on Ge", "family": "amorphous insulators on silicon, germanium and other cubic channels", "design": {"channel": "Ge", "host": "Ta", "guest": null, "share": 0.3, "nitrogen": 0.2}, "what": "one periodic stack of amorphous Ta₁O₁.₈₂N₀.₄₅ and Ge(001), with two interfaces", "formula": "Ta38Ge88N20O81", "method": "A stack is periodic, with two abrupt interfaces on Ge(001), and has no native oxide, interlayer, hydrogen or fixed charge. The insulator has just enough extra anions to take the electrons of the faces' cut bonds. The insulator was melted and quenched between the faces by the learned potential PET-MAD, with every mass set to 25 u, under restraints that keep the channel whole, its back bonds free of anions, the anions apart and the film unpolarised. Then r²SCAN relaxed it for up to about eight steps at one k-point, with the channel's inner planes held, and lined up the two sides by the potentials at their atoms. The insulator's edges are medians over 6 cells of the glass alone, which PET-MAD quenched and r²SCAN relaxed. They are from PBE0 with 1/ε∞ of exact exchange, in one snapshot of PET-MAD's zero-point and 300 K vibrations. The channel's edges are HSE06's at r²SCAN's lattice, with the valence edge raised as spin–orbit coupling raises r²SCAN's. The code is our DFT code, but for the channel's lattice and spin–orbit shift and the glass's ε∞, which are VASP's.", "check_against_measurements": {"summary": "This method failed its check, against internal photoemission from one group on 12 channels and photoemission from seven groups on silicon. Between channels, a change in the insulator's conduction edge over the channel's valence edge was 0.68 eV off (root mean square), where 0.5 was allowed and predicting no change gives 0.70. A change of insulator was 0.69 eV off for electrons, against 0.64, and 0.87 for holes, against 0.92. Without silica, both were about twice as far off as predicting no change. Against internal photoemission, the conduction edges of insulators other than silica lay 0.5 eV too low on silicon, on average, and 0.5 eV too high on germanium. Barriers for holes were 0.7 eV too high on average, and Al₂O₃'s and HfO₂'s on silicon 0.9 to 2.3 eV too high. Nine of the alloy channels weren't compared, SiGe among them. The channel's gap, which the barrier for electrons subtracts, is unchecked, as are the density, the permittivity and the bonds.", "properties": {}}, "caveats": ["The potential feels no long-range field, and it sets where the ions near the interface end up, and so the interface's dipole. Melting eight pairs again in r²SCAN moved their mean barriers by up to 0.7 eV, and the standard errors leave that out.", "A stack has a gap if r²SCAN gives it over 0.3 eV at its one k-point. The others are averaged in, and the mean is unsound if they are the majority.", "By our own rule, a cell is partly crystallised if its cations' strongest Bragg peak is over half a perfect crystal's. Glassy ones have 0.15 to 0.4 of it, and some lie between.", "The hybrid's gaps of these glasses can miss those of real films by about 2 eV either way. Silica's is 9.9 eV against a measured 8.9 (Afanas'ev and Stesmans, 2000)."], "this_stack": {"electron_barrier_ev": 0.661, "hole_barrier_ev": 2.899, "r2scan_gap_at_one_k_point_ev": 0.801}, "mean_of_all_stacks": {"electron_barrier_ev": 1.227, "hole_barrier_ev": 2.331, "percent_with_a_gap": 100.0}, "partly_crystallised": false, "strongest_bragg_peak_of_the_cations": 0.203, "mean_atom_of_the_channel_faces": {"bonds_to_insulator_anions": 2.0, "bonds_to_insulator_cations": 0.062, "bonds_along_the_face": 0.0, "share_with_under_four_bonds": 0.062}, "largest_force_left_ev_angstrom": 0.067, "quench_ps": 14.1, "structure_from_learned_potential": {"lattice_angstrom": [[11.361, 0.0, 0.0], [0.0, 11.361, 0.0], [0.0, 0.0, 33.062]], "sites_fractional": [["Ge", 0.9611, 0.9445, 0.4361], ["Ge", 0.2371, 0.2935, 0.4469], ["Ge", 0.9635, 0.4803, 0.4242], ["Ge", 0.2679, 0.7635, 0.4344], ["Ge", 0.474, 0.9846, 0.427], ["Ge", 0.7717, 0.2855, 0.4275], ["Ge", 0.5507, 0.5423, 0.4284], ["Ge", 0.7432, 0.7595, 0.4191], ["Ge", 0.1172, 0.3678, 0.3886], ["Ge", 0.3713, 0.1568, 0.3949], ["Ge", 0.1177, 0.8637, 0.3888], ["Ge", 0.3796, 0.626, 0.3905], ["Ge", 0.6307, 0.384, 0.3828], ["Ge", 0.8762, 0.1168, 0.3937], ["Ge", 0.6075, 0.8779, 0.3802], ["Ge", 0.8737, 0.6289, 0.3814], ["Ge", 0.9974, 0.2406, 0.3457], ["Ge", 0.2501, 0.0087, 0.349], ["Ge", 0.002, 0.7497, 0.3417], ["Ge", 0.2483, 0.4974, 0.3474], ["Ge", 0.4999, 0.2523, 0.3446], ["Ge", 0.749, 0.0038, 0.3451], ["Ge", 0.4925, 0.7432, 0.3415], ["Ge", 0.752, 0.5042, 0.3404], ["Ge", 0.125, 0.125, 0.3007], ["Ge", 0.375, 0.375, 0.3007], ["Ge", 0.125, 0.625, 0.3007], ["Ge", 0.375, 0.875, 0.3007], ["Ge", 0.625, 0.125, 0.3007], ["Ge", 0.875, 0.375, 0.3007], ["Ge", 0.625, 0.625, 0.3007], ["Ge", 0.875, 0.875, 0.3007], ["Ge", 0.0, 0.0, 0.2577], ["Ge", 0.25, 0.25, 0.2577], ["Ge", 0.0, 0.5, 0.2577], ["Ge", 0.25, 0.75, 0.2577], ["Ge", 0.5, 0.0, 0.2577], ["Ge", 0.75, 0.25, 0.2577], ["Ge", 0.5, 0.5, 0.2577], ["Ge", 0.75, 0.75, 0.2577], ["Ge", 0.125, 0.375, 0.2148], ["Ge", 0.375, 0.125, 0.2148], ["Ge", 0.125, 0.875, 0.2148], ["Ge", 0.375, 0.625, 0.2148], ["Ge", 0.625, 0.375, 0.2148], ["Ge", 0.875, 0.125, 0.2148], ["Ge", 0.625, 0.875, 0.2148], ["Ge", 0.875, 0.625, 0.2148], ["Ge", 0.0, 0.25, 0.1718], ["Ge", 0.25, 0.0, 0.1718], ["Ge", 0.0, 0.75, 0.1718], ["Ge", 0.25, 0.5, 0.1718], ["Ge", 0.5, 0.25, 0.1718], ["Ge", 0.75, 0.0, 0.1718], ["Ge", 0.5, 0.75, 0.1718], ["Ge", 0.75, 0.5, 0.1718], ["Ge", 0.125, 0.125, 0.1289], ["Ge", 0.375, 0.375, 0.1289], ["Ge", 0.125, 0.625, 0.1289], ["Ge", 0.375, 0.875, 0.1289], ["Ge", 0.625, 0.125, 0.1289], ["Ge", 0.875, 0.375, 0.1289], ["Ge", 0.625, 0.625, 0.1289], ["Ge", 0.875, 0.875, 0.1289], ["Ge", 0.9936, 0.0058, 0.0883], ["Ge", 0.2586, 0.2472, 0.0874], ["Ge", 0.0043, 0.5018, 0.0814], ["Ge", 0.2537, 0.7426, 0.0843], ["Ge", 0.5081, 0.994, 0.084], ["Ge", 0.7463, 0.2548, 0.086], ["Ge", 0.49, 0.5078, 0.0856], ["Ge", 0.7555, 0.7439, 0.0844], ["Ge", 0.1457, 0.3727, 0.0428], ["Ge", 0.3891, 0.1309, 0.0439], ["Ge", 0.1269, 0.8829, 0.0505], ["Ge", 0.3562, 0.6036, 0.0356], ["Ge", 0.6287, 0.3949, 0.0459], ["Ge", 0.8623, 0.121, 0.0446], ["Ge", 0.6269, 0.8599, 0.0399], ["Ge", 0.886, 0.6359, 0.0353], ["Ge", 0.016, 0.2343, 0.0104], ["Ge", 0.2306, 0.029, 0.0091], ["Ge", 0.0095, 0.7925, 0.9974], ["Ge", 0.2696, 0.4281, 0.9805], ["Ge", 0.5069, 0.2735, 0.0028], ["Ge", 0.7831, 0.9613, 0.9988], ["Ge", 0.4917, 0.7292, 0.997], ["Ge", 0.7175, 0.5404, 0.9979], ["Ta", 0.3555, 0.6154, 0.5938], ["N", 0.857, 0.3972, 0.4522], ["O", 0.1373, 0.7532, 0.9667], ["O", 0.3661, 0.2364, 0.6121], ["O", 0.4002, 0.7666, 0.9558], ["O", 0.8659, 0.1175, 0.9475], ["N", 0.5754, 0.4047, 0.7332], ["O", 0.6183, 0.9683, 0.8234], ["Ta", 0.0984, 0.893, 0.6303], ["O", 0.3197, 0.9064, 0.8804], ["Ta", 0.715, 0.7476, 0.7298], ["O", 0.5051, 0.0792, 0.759], ["N", 0.0428, 0.3448, 0.8476], ["O", 0.5627, 0.1635, 0.893], ["O", 0.8241, 0.2816, 0.5602], ["Ta", 0.4947, 0.3016, 0.9132], ["O", 0.5783, 0.3212, 0.8056], ["O", 0.9006, 0.0971, 0.8359], ["N", 0.0611, 0.9371, 0.4832], ["N", 0.8041, 0.2755, 0.893], ["O", 0.9687, 0.3278, 0.9696], ["O", 0.4411, 0.2258, 0.6896], ["O", 0.4005, 0.854, 0.7906], ["Ta", 0.7848, 0.944, 0.6496], ["O", 0.2423, 0.9816, 0.7541], ["Ta", 0.6875, 0.157, 0.5704], ["O", 0.0321, 0.4301, 0.5216], ["O", 0.2161, 0.0156, 0.6279], ["O", 0.0252, 0.6001, 0.8195], ["N", 0.2523, 0.527, 0.6415], ["Ta", 0.6186, 0.6415, 0.8277], ["O", 0.9551, 0.51, 0.5949], ["Ta", 0.8963, 0.4282, 0.5507], ["N", 0.9202, 0.908, 0.9727], ["O", 0.8624, 0.7053, 0.7588], ["O", 0.6856, 0.2242, 0.74], ["O", 0.0209, 0.6803, 0.5243], ["O", 0.4068, 0.0047, 0.6803], ["O", 0.2443, 0.721, 0.8097], ["O", 0.6353, 0.8758, 0.6425], ["Ta", 0.1278, 0.0577, 0.7235], ["O", 0.2945, 0.9654, 0.9658], ["O", 0.3746, 0.2945, 0.772], ["O", 0.4842, 0.5381, 0.8229], ["O", 0.0726, 0.4073, 0.7574], ["O", 0.1097, 0.9301, 0.916], ["O", 0.0504, 0.5739, 0.4549], ["O", 0.5343, 0.4742, 0.4777], ["N", 0.8196, 0.8675, 0.4541], ["O", 0.7811, 0.0065, 0.7716], ["Ta", 0.2523, 0.8315, 0.9339], ["Ta", 0.8319, 0.1329, 0.7398], ["O", 0.6083, 0.6376, 0.9779], ["N", 0.5738, 0.3052, 0.5484], ["O", 0.24, 0.6923, 0.4815], ["Ta", 0.7106, 0.1286, 0.9249], ["O", 0.7213, 0.5996, 0.8681], ["O", 0.3987, 0.7435, 0.5618], ["Ta", 0.5049, 0.2397, 0.7398], ["O", 0.5914, 0.4166, 0.895], ["O", 0.0757, 0.8459, 0.776], ["Ta", 0.2832, 0.6531, 0.6831], ["Ta", 0.7171, 0.3853, 0.7762], ["O", 0.0953, 0.8835, 0.5712], ["O", 0.7963, 0.0602, 0.689], ["O", 0.587, 0.9868, 0.4655], ["Ta", 0.4604, 0.9123, 0.5592], ["Ta", 0.7873, 0.9721, 0.8334], ["O", 0.6079, 0.2453, 0.9602], ["O", 0.5522, 0.0588, 0.5633], ["O", 0.6474, 0.7693, 0.7876], ["O", 0.6466, 0.6586, 0.4457], ["Ta", 0.3483, 0.7705, 0.8531], ["Ta", 0.8923, 0.2628, 0.843], ["O", 0.7462, 0.0079, 0.8873], ["Ta", 0.7725, 0.4502, 0.8963], ["O", 0.6847, 0.5497, 0.7842], ["O", 0.9313, 0.8963, 0.6269], ["Ta", 0.3183, 0.1286, 0.6564], ["N", 0.1806, 0.422, 0.9358], ["O", 0.8102, 0.8219, 0.6924], ["Ta", 0.1531, 0.5495, 0.499], ["Ta", 0.9676, 0.4037, 0.7124], ["N", 0.1063, 0.1132, 0.986], ["Ta", 0.4979, 0.3318, 0.6015], ["N", 0.1384, 0.7301, 0.6417], ["O", 0.0236, 0.4949, 0.6693], ["O", 0.9237, 0.2554, 0.6997], ["N", 0.1998, 0.1757, 0.692], ["N", 0.3371, 0.9105, 0.449], ["O", 0.7684, 0.0552, 0.6054], ["Ta", 0.7124, 0.9325, 0.5], ["O", 0.7942, 0.4075, 0.8308], ["O", 0.1965, 0.5837, 0.5681], ["Ta", 0.2408, 0.8094, 0.7609], ["O", 0.0783, 0.9433, 0.6873], ["O", 0.8283, 0.4553, 0.7333], ["O", 0.7595, 0.4972, 0.5285], ["Ta", 0.1036, 0.5734, 0.6214], ["N", 0.8696, 0.8288, 0.8355], ["N", 0.4041, 0.3435, 0.9656], ["N", 0.4195, 0.696, 0.6467], ["O", 0.0518, 0.186, 0.9065], ["O", 0.9968, 0.1028, 0.7533], ["O", 0.3854, 0.3141, 0.8678], ["Ta", 0.103, 0.4556, 0.8113], ["Ta", 0.4786, 0.8572, 0.6686], ["O", 0.2639, 0.4606, 0.8156], ["O", 0.9353, 0.486, 0.9026], ["O", 0.6738, 0.2608, 0.4706], ["O", 0.7512, 0.4722, 0.9517], ["O", 0.3453, 0.8044, 0.7099], ["N", 0.2239, 0.152, 0.4725], ["O", 0.5122, 0.7436, 0.8564], ["Ta", 0.2307, 0.9977, 0.4864], ["O", 0.8402, 0.8651, 0.5371], ["Ta", 0.0401, 0.3572, 0.919], ["O", 0.7502, 0.0793, 0.5203], ["Ta", 0.021, 0.0497, 0.94], ["O", 0.1777, 0.682, 0.7294], ["Ta", 0.5297, 0.513, 0.6957], ["O", 0.3263, 0.9781, 0.5341], ["Ta", 0.6458, 0.3865, 0.5056], ["O", 0.6701, 0.0179, 0.9657], ["O", 0.6222, 0.2347, 0.6193], ["O", 0.598, 0.85, 0.5313], ["Ta", 0.5423, 0.9249, 0.7753], ["Ta", 0.9981, 0.8368, 0.5281], ["O", 0.2723, 0.6918, 0.8937], ["N", 0.2424, 0.4262, 0.4773], ["O", 0.3786, 0.5511, 0.7164], ["O", 0.6528, 0.6258, 0.6984], ["Ta", 0.4209, 0.3845, 0.8185], ["O", 0.4418, 0.4879, 0.5776], ["O", 0.4336, 0.9132, 0.6135], ["N", 0.5828, 0.8589, 0.7208], ["O", 0.8517, 0.2638, 0.7826], ["Ta", 0.9638, 0.7464, 0.7996], ["O", 0.532, 0.4374, 0.646]]}, "structure_after_r2scan": {"lattice_angstrom": [[11.361, 0.0, 0.0], [0.0, 11.361, 0.0], [0.0, 0.0, 33.062]], "sites_fractional": [["Ge", 0.9645, 0.9395, 0.4356], ["Ge", 0.2423, 0.2831, 0.4441], ["Ge", 0.9458, 0.4694, 0.4288], ["Ge", 0.268, 0.7606, 0.4329], ["Ge", 0.4747, 0.983, 0.4272], ["Ge", 0.7604, 0.2696, 0.4237], ["Ge", 0.553, 0.5389, 0.4281], ["Ge", 0.7406, 0.759, 0.4179], ["Ge", 0.1049, 0.3612, 0.3914], ["Ge", 0.3741, 0.1557, 0.3948], ["Ge", 0.1169, 0.8592, 0.3883], ["Ge", 0.3794, 0.6216, 0.3909], ["Ge", 0.63, 0.3835, 0.3812], ["Ge", 0.8769, 0.1107, 0.393], ["Ge", 0.6049, 0.878, 0.3797], ["Ge", 0.8728, 0.625, 0.3836], ["Ge", 0.9939, 0.2387, 0.3447], ["Ge", 0.2498, 0.0079, 0.3492], ["Ge", 0.9999, 0.7457, 0.3416], ["Ge", 0.2423, 0.493, 0.3483], ["Ge", 0.4989, 0.2518, 0.3436], ["Ge", 0.7479, 0.0012, 0.3442], ["Ge", 0.491, 0.7405, 0.3413], ["Ge", 0.7529, 0.5048, 0.3399], ["Ge", 0.125, 0.125, 0.3007], ["Ge", 0.375, 0.375, 0.3007], ["Ge", 0.125, 0.625, 0.3007], ["Ge", 0.375, 0.875, 0.3007], ["Ge", 0.625, 0.125, 0.3007], ["Ge", 0.875, 0.375, 0.3007], ["Ge", 0.625, 0.625, 0.3007], ["Ge", 0.875, 0.875, 0.3007], ["Ge", 0.0, 0.0, 0.2577], ["Ge", 0.25, 0.25, 0.2577], ["Ge", 0.0, 0.5, 0.2577], ["Ge", 0.25, 0.75, 0.2577], ["Ge", 0.5, 0.0, 0.2577], ["Ge", 0.75, 0.25, 0.2577], ["Ge", 0.5, 0.5, 0.2577], ["Ge", 0.75, 0.75, 0.2577], ["Ge", 0.125, 0.375, 0.2148], ["Ge", 0.375, 0.125, 0.2148], ["Ge", 0.125, 0.875, 0.2148], ["Ge", 0.375, 0.625, 0.2148], ["Ge", 0.625, 0.375, 0.2148], ["Ge", 0.875, 0.125, 0.2148], ["Ge", 0.625, 0.875, 0.2148], ["Ge", 0.875, 0.625, 0.2148], ["Ge", 0.0, 0.25, 0.1718], ["Ge", 0.25, 0.0, 0.1718], ["Ge", 0.0, 0.75, 0.1718], ["Ge", 0.25, 0.5, 0.1718], ["Ge", 0.5, 0.25, 0.1718], ["Ge", 0.75, 0.0, 0.1718], ["Ge", 0.5, 0.75, 0.1718], ["Ge", 0.75, 0.5, 0.1718], ["Ge", 0.125, 0.125, 0.1289], ["Ge", 0.375, 0.375, 0.1289], ["Ge", 0.125, 0.625, 0.1289], ["Ge", 0.375, 0.875, 0.1289], ["Ge", 0.625, 0.125, 0.1289], ["Ge", 0.875, 0.375, 0.1289], ["Ge", 0.625, 0.625, 0.1289], ["Ge", 0.875, 0.875, 0.1289], ["Ge", 0.9934, 0.0063, 0.0882], ["Ge", 0.2592, 0.2481, 0.0873], ["Ge", 0.0047, 0.503, 0.0817], ["Ge", 0.2535, 0.7419, 0.085], ["Ge", 0.5088, 0.9946, 0.0844], ["Ge", 0.7469, 0.2538, 0.0861], ["Ge", 0.4913, 0.5057, 0.0856], ["Ge", 0.7539, 0.7455, 0.0841], ["Ge", 0.1465, 0.3749, 0.0427], ["Ge", 0.3911, 0.1319, 0.0438], ["Ge", 0.1281, 0.8827, 0.0509], ["Ge", 0.3576, 0.6045, 0.0358], ["Ge", 0.6289, 0.392, 0.0452], ["Ge", 0.8641, 0.1237, 0.0435], ["Ge", 0.629, 0.865, 0.039], ["Ge", 0.8877, 0.6382, 0.0351], ["Ge", 0.0177, 0.2377, 0.0108], ["Ge", 0.2316, 0.0293, 0.0109], ["Ge", 0.011, 0.797, 0.9976], ["Ge", 0.2716, 0.4301, 0.9808], ["Ge", 0.5061, 0.2742, 0.0018], ["Ge", 0.7875, 0.9654, 0.9985], ["Ge", 0.4943, 0.7296, 0.9987], ["Ge", 0.7185, 0.5407, 0.9996], ["Ta", 0.3679, 0.6024, 0.5912], ["N", 0.829, 0.3852, 0.4559], ["O", 0.1385, 0.7537, 0.9663], ["O", 0.3847, 0.2243, 0.6066], ["O", 0.4014, 0.7605, 0.956], ["O", 0.8713, 0.1256, 0.9455], ["N", 0.5803, 0.4088, 0.728], ["O", 0.6306, 0.9745, 0.82], ["Ta", 0.1093, 0.8882, 0.6266], ["O", 0.3335, 0.9188, 0.8832], ["Ta", 0.7242, 0.7308, 0.7334], ["O", 0.5185, 0.0794, 0.7548], ["N", 0.0413, 0.3572, 0.8464], ["O", 0.5727, 0.1695, 0.8904], ["O", 0.853, 0.2558, 0.5662], ["Ta", 0.496, 0.3012, 0.9119], ["O", 0.5828, 0.3201, 0.7997], ["O", 0.9022, 0.1188, 0.8332], ["N", 0.0662, 0.9273, 0.4818], ["N", 0.804, 0.2859, 0.8904], ["O", 0.9715, 0.3311, 0.9692], ["O", 0.4465, 0.2258, 0.687], ["O", 0.4031, 0.8545, 0.7878], ["Ta", 0.8039, 0.9268, 0.6502], ["O", 0.259, 0.9935, 0.7444], ["Ta", 0.7121, 0.1455, 0.5698], ["O", 0.0479, 0.4117, 0.5237], ["O", 0.2379, 0.0005, 0.6256], ["O", 0.0414, 0.6116, 0.8172], ["N", 0.2594, 0.5213, 0.6405], ["Ta", 0.618, 0.6451, 0.8262], ["O", 0.9715, 0.4941, 0.5974], ["Ta", 0.9153, 0.4061, 0.5541], ["N", 0.9245, 0.9133, 0.9725], ["O", 0.879, 0.7092, 0.7622], ["O", 0.6939, 0.2318, 0.7344], ["O", 0.0296, 0.676, 0.5285], ["O", 0.4333, 0.0028, 0.6755], ["O", 0.2097, 0.7797, 0.8109], ["O", 0.6525, 0.8629, 0.6436], ["Ta", 0.1315, 0.064, 0.7174], ["O", 0.2992, 0.9599, 0.9692], ["O", 0.3791, 0.2926, 0.7687], ["O", 0.4952, 0.5308, 0.8212], ["O", 0.0733, 0.4158, 0.7565], ["O", 0.1191, 0.9368, 0.9176], ["O", 0.0356, 0.558, 0.4604], ["O", 0.554, 0.4706, 0.4781], ["N", 0.8206, 0.8634, 0.4541], ["O", 0.7946, 0.0255, 0.7696], ["Ta", 0.2563, 0.8308, 0.9355], ["Ta", 0.8421, 0.1454, 0.7342], ["O", 0.6096, 0.6371, 0.9796], ["N", 0.6096, 0.2937, 0.546], ["O", 0.2359, 0.6838, 0.4789], ["Ta", 0.7169, 0.1297, 0.923], ["O", 0.718, 0.6086, 0.868], ["O", 0.41, 0.7296, 0.5602], ["Ta", 0.512, 0.2427, 0.7366], ["O", 0.5894, 0.421, 0.8961], ["O", 0.0786, 0.8678, 0.7576], ["Ta", 0.2942, 0.648, 0.682], ["Ta", 0.7173, 0.3965, 0.7706], ["O", 0.0959, 0.895, 0.5686], ["O", 0.8205, 0.052, 0.6875], ["O", 0.5875, 0.9802, 0.4663], ["Ta", 0.4762, 0.9015, 0.5561], ["Ta", 0.8015, 0.9851, 0.8293], ["O", 0.6059, 0.2409, 0.9591], ["O", 0.5744, 0.0394, 0.5606], ["O", 0.6618, 0.7778, 0.7901], ["O", 0.6464, 0.657, 0.4445], ["Ta", 0.3417, 0.7928, 0.8506], ["Ta", 0.8884, 0.2836, 0.839], ["O", 0.7585, 0.0145, 0.884], ["Ta", 0.7703, 0.4596, 0.8969], ["O", 0.6827, 0.5682, 0.7768], ["O", 0.9388, 0.8617, 0.6258], ["Ta", 0.336, 0.1217, 0.6512], ["N", 0.1806, 0.4292, 0.9362], ["O", 0.8159, 0.8125, 0.6964], ["Ta", 0.158, 0.5391, 0.4978], ["Ta", 0.9704, 0.4174, 0.7107], ["N", 0.1089, 0.1149, 0.9869], ["Ta", 0.5204, 0.3189, 0.5962], ["N", 0.1578, 0.7303, 0.6394], ["O", 0.0353, 0.5127, 0.6709], ["O", 0.9269, 0.271, 0.695], ["N", 0.2093, 0.1719, 0.6839], ["N", 0.3376, 0.9066, 0.4484], ["O", 0.7849, 0.0376, 0.606], ["Ta", 0.7162, 0.9275, 0.4991], ["O", 0.7834, 0.4212, 0.8273], ["O", 0.2086, 0.5726, 0.5665], ["Ta", 0.2476, 0.8272, 0.7554], ["O", 0.0723, 0.9607, 0.6788], ["O", 0.8283, 0.4714, 0.7294], ["O", 0.7838, 0.4752, 0.5307], ["Ta", 0.1148, 0.5725, 0.6194], ["N", 0.9067, 0.8554, 0.8301], ["N", 0.403, 0.3415, 0.9646], ["N", 0.4359, 0.6802, 0.6461], ["O", 0.0653, 0.1938, 0.908], ["O", 0.0084, 0.1251, 0.7485], ["O", 0.3913, 0.3092, 0.8647], ["Ta", 0.1093, 0.4646, 0.8095], ["Ta", 0.4948, 0.8491, 0.6666], ["O", 0.2718, 0.4641, 0.8138], ["O", 0.9325, 0.4918, 0.9023], ["O", 0.658, 0.2413, 0.4648], ["O", 0.7504, 0.4738, 0.9522], ["O", 0.3547, 0.8062, 0.705], ["N", 0.2292, 0.1436, 0.4724], ["O", 0.503, 0.7439, 0.8511], ["Ta", 0.2348, 0.9906, 0.4873], ["O", 0.8425, 0.8587, 0.5369], ["Ta", 0.042, 0.3627, 0.9186], ["O", 0.7665, 0.0746, 0.5181], ["Ta", 0.0274, 0.056, 0.9399], ["O", 0.1977, 0.6813, 0.7308], ["Ta", 0.5375, 0.5135, 0.6876], ["O", 0.3392, 0.9682, 0.5334], ["Ta", 0.6731, 0.3764, 0.4982], ["O", 0.6787, 0.0162, 0.9625], ["O", 0.6323, 0.2142, 0.6179], ["O", 0.6059, 0.8296, 0.5277], ["Ta", 0.5505, 0.9265, 0.7732], ["Ta", 0.9993, 0.8315, 0.5274], ["O", 0.2688, 0.7052, 0.8897], ["N", 0.2456, 0.4197, 0.4741], ["O", 0.3866, 0.5402, 0.7123], ["O", 0.6576, 0.6247, 0.6949], ["Ta", 0.4241, 0.3812, 0.8157], ["O", 0.4501, 0.4735, 0.5742], ["O", 0.4522, 0.894, 0.6111], ["N", 0.5916, 0.8459, 0.7223], ["O", 0.8545, 0.2822, 0.778], ["Ta", 0.9967, 0.7657, 0.7951], ["O", 0.5573, 0.4284, 0.6399]]}, "definitions": "The barrier for holes is the channel's valence edge less the insulator's, and that for electrons is the insulator's conduction edge less the channel's. By our own rule, the glass's valence edge passes over one filled level for every 20 anions, which in oxides usually puts it 0.2 to 0.7 eV under the highest, and with nitrogen can put it further. Its conduction edge passes over up to as many empty levels that are spread over fewer than ten atoms.", "run_times": ["r²SCAN and HSE06 on the channel's crystal in our DFT code (8 atoms): 44 s on 16 vCPUs (Intel Xeon).", "melt, quench and vibrations of the glass with PET-MAD, 6 runs (98 atoms): 875 to 1,927 s each on 4 vCPUs (AMD EPYC, Intel Xeon).", "r²SCAN relaxation of the glass in our DFT code, 6 runs (98 atoms): 231 to 606 s each on 16 vCPUs (AMD EPYC, Intel Xeon).", "levels of the glass in our DFT code, once with HSE06 and twice with dielectric-dependent PBE0, 6 runs (98 atoms): 158 to 317 s each on 16 vCPUs (AMD EPYC).", "melt and quench of the insulator on the channel with PET-MAD, 10 runs (227 atoms): 676 to 1,811 s each on 16 vCPUs (AMD EPYC, Intel Xeon).", "r²SCAN relaxation of the stack in our DFT code, 10 runs (227 atoms): 217 to 669 s each on 16 vCPUs (AMD EPYC, Intel Xeon)."]}